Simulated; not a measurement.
{"formula": "Fe3Co3Ni2", "space_group": "Immm", "property": "magnetic moments under pressure", "method": {"name": "r²SCAN, from cells of slightly less and more volume with the shape and atoms relaxed, at 0 K", "program": "dft", "known_error": "In our tests of r²SCAN on three strongly magnetic metals, the net moment's fall with pressure was within 12% of the measured one in two of them, but three times too small in YFe₂, and in 29 crystals whose d ln m/d ln V was 1 or more, another meta-GGA found no magnetic order in half, and typically differed by a factor of two in the rest."}, "notes": ["The remaining notes are on the crystal's structure and ground state.", "r²SCAN puts the magnetic metals Cr, Fe and Co too low in energy beside many of their compounds, so one that has been made can seem unstable, most of all where that element is among its competing phases.", "r²SCAN can give a metal moments that are too large, or that the real one lacks, and can choose the wrong order."], "values": {"log_moment_slope_with_log_volume": 0.41, "hydrostatic_bulk_modulus_GPa": 201}, "structure": {"cell": {"a": 2.901, "b": 3.95, "c": 15.655}, "sites": [["Fe", "2a", 0, 0, 0], ["Fe", "4j", 0.5, 0, 0.3724], ["Co", "2c", 0.5, 0.5, 0], ["Co", "4j", 0.5, 0, 0.126], ["Ni", "4i", 0, 0, 0.2509]], "relaxed_in": "r²SCAN", "starting_structure": "a calculated one from the Alexandria database"}, "ground_state": {"method": "r²SCAN", "program": "dft", "energy_above_hull_meV_per_atom": 38, "magnetic_order": "ferromagnetic"}, "notes_on_the_results": {"notes": ["With 2% less and more volume (steps of 0.02 in ln V), and the shape and atoms relaxed, in the same magnetic order, the pressure changes by +4.19 and −3.86 GPa, which is a bulk modulus of 201 GPa. Each 1% of volume changes a by 0.23%, b by 0.40% and c by 0.37%.", "The integral of the spin density's size, which is 2.21 μB per atom, changes by −0.86% when squeezed and by +0.78% when stretched, so d ln m/d ln V is 0.41. The net moment changes by −0.105 and +0.087 μB per formula unit."]}, "run_times": {"this_property": ["r²SCAN relaxation in a fixed cell, 8 runs (8 atoms, 1,200 k-points, spin-polarised): from 27 s (1 step) to 54 s (4 steps) on 16 vCPUs (Intel Xeon), summing to 4.7 min."]}}